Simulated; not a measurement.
{"formula": "Y6Al3O", "space_group": "Cmc2_1", "property": "magnetic moments under pressure", "method": {"name": "r²SCAN, from cells of slightly less and more volume with the shape and atoms relaxed, at 0 K", "program": "dft", "known_error": "In our tests of r²SCAN on three strongly magnetic metals, the net moment's fall with pressure was within 12% of the measured one in two of them, but three times too small in YFe₂, and in 29 crystals whose d ln m/d ln V was 1 or more, another meta-GGA found no magnetic order in half, and typically differed by a factor of two in the rest."}, "caution": "The crystal's structure or ground state is in some doubt; see the notes after the results.", "structure": {"cell": {"a": 11.795, "b": 13.975, "c": 6.216}, "sites": [["Y", "4a", 0, 0.0882, 0], ["Y", "4a", 0, 0.3064, 0.285], ["Y", "8b", 0.1585, 0.2934, 0.7984], ["Y", "8b", 0.2258, 0.4577, 0.3192], ["Al", "4a", 0, 0.4839, 0.5882], ["Al", "8b", 0.1129, 0.1215, 0.4709], ["O", "4a", 0, 0.2501, 0.9599]], "relaxed_in": "r²SCAN", "starting_structure": "a calculated one from the Alexandria database"}, "values": {"log_moment_slope_with_log_volume": 1.8, "hydrostatic_bulk_modulus_GPa": 58.1}, "ground_state": {"method": "r²SCAN", "program": "dft", "energy_above_hull_meV_per_atom": 87, "magnetic_order": "ferromagnetic", "kind_of_order_is_decided_in_this_method": false}, "notes_on_the_results": {"notes": ["With 2% less and more volume (steps of 0.02 in ln V), and the shape and atoms relaxed, in the same magnetic order, the pressure changes by +1.20 and −1.12 GPa, which is a bulk modulus of 58.1 GPa. Each 1% of volume changes a by 0.27%, b by 0.29% and c by 0.44%.", "The integral of the spin density's size, which is 0.17 μB per atom, changes by −3.12% when squeezed and by +4.07% when stretched, so d ln m/d ln V is 1.80. The net moment changes by +0.025 and −0.041 μB per formula unit.", "The remaining notes are on the crystal's structure and ground state.", "The magnetic order is undecided, since a rougher run with opposed spins, which are slight within the atomic spheres, ended near or below parallel spins and wasn't followed up. DFT often gives a metal weak moments that the real one lacks, so this one's may not be real."]}, "run_times": {"this_property": ["r²SCAN relaxation in a fixed cell, 6 runs (20 atoms, 192 k-points, spin-polarised): from 5.5 min (3 steps) to 7.5 min (4 steps) on 16 vCPUs, summing to 38 min."]}}